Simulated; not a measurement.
{"formula": "TlAl3(BO3)4", "space_group": "R32", "property": "refractive index and optical absorption", "method": {"name": "r²SCAN by independent particles, moved to HSE06's gap, without excitons, local fields, phonons or spin–orbit coupling", "program": "dft", "known_error": "In our tests on 54 crystals with direct gaps over 1.2 eV, it missed the refractive index measured below the gap by 3% on average, while Abbe numbers were about a quarter too high, and absorption near the edge was often only half the measured."}, "notes": ["Local fields, which are strong in a molecule or a molecular ion, would lower the index most along its bonds, and can halve the birefringence. If p, d or f levels of Tl form a band edge, spin–orbit coupling mixes them, which can brighten a weak or forbidden transition, though not one that parity forbids.", "The onsets share the error of HSE06's gap. In our tests on 150 semiconductors to which it gave 1 to 4 eV, HSE06 missed the measured gap by 0.3 eV on average, and was up to about 1 eV too narrow in ionic ones.", "The remaining notes are on the crystal's structure and ground state.", "The gap in r²SCAN is typically 20 to 30% too narrow, by our tests."], "values": {"refractive_index_at_long_wavelengths": 1.82, "electronic_permittivity": 3.33, "refractive_index_at_589_nm": 1.86, "refractive_index_at_589_nm_by_polarisation": {"across c": 1.9, "along c": 1.78}, "birefringence_at_long_wavelengths": 0.1, "birefringence_at_589_nm": 0.115, "abbe_number": 29, "onset_of_direct_absorption_at_1_per_μm_eV": 3.78, "onset_above_band_gap_eV": 0.55, "onset_of_direct_absorption_at_10_per_μm_eV": 4.13, "direct_absorption_at_589_nm_per_μm": 0, "efficiency_of_an_ideal_solar_cell_0.5_μm_thick_by_direct_absorption_percent": 0.5}, "structure": {"cell": {"a": 9.303, "c": 7.169}, "sites": [["Tl", "3a", 0, 0, 0], ["Al", "9d", 0.557, 0, 0], ["B", "3b", 0, 0, 0.5], ["B", "9e", 0.4454, 0, 0.5], ["O", "9e", 0.5923, 0, 0.5], ["O", "9e", 0.8516, 0, 0.5], ["O", "18f", 0.0332, 0.2184, 0.1862]], "relaxed_in": "r²SCAN", "starting_structure": "a calculated one from the Alexandria database"}, "ground_state": {"method": "r²SCAN", "program": "dft", "energy_above_hull_meV_per_atom": 0, "magnetic_order": "none"}, "notes_on_the_results": {"notes": ["Every transition is moved up by 1.17 eV, which makes the least direct gap 3.40 eV, as in HSE06. The band gap in HSE06 is 3.24 eV, and without phonons nothing is absorbed between the two.", "The transition across r²SCAN's least direct gap, at Γ, is weak: its Kane energy 2|p|²/m is 0.07 eV, as a mean over polarisations (0.11 across c and 0.00 along c). That is summed over the 3 transitions within about 0.03 eV of the lowest. The first transition at that point whose mean Kane energy is 1 eV or more lies 0.67 eV higher.", "Direct absorption that is under 1 per μm, but can still matter in a thick piece, begins at the least direct gap of 3.40 eV.", "The polarisations' onsets lie close together: their spread, from where one reaches 1 per μm to where all do, is 0.04 eV.", "Up to 10 eV, the mean ε₂, smoothed by 0.1 eV, has peaks of 1.6 at 4.7 eV and 1.8 at 6.4 eV."]}, "run_times": {"this_property": ["HSE06 single point with band energies (20 atoms, 4×4×4 k-mesh, bands at 2 k-points): 49 s on 16 vCPUs (Intel Xeon).", "r²SCAN single point with independent-particle optics (20 atoms, 100 k-points, 100 bands, k·p interpolation between the k-points): 53 s on 4 vCPUs (Intel Xeon).", "r²SCAN single point with independent-particle optics (20 atoms, 100 k-points, 1 k-point for the optics, 26 empty bands): 24 s on 4 vCPUs (Intel Xeon).", "Together these used 18 vCPU-minutes."]}}